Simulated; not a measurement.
{"conductor": "TaAs (TaAs type)", "space_group": "I4_1md (109)", "shape": "a free-standing wire along [110]", "atoms_in_the_bare_cut's_repeat": "Ta4As4", "nominal_diameter_nm_at_r²SCAN's_lattice": 0.6, "series": ["The wires of TaAs (TaAs type) along [110]"], "about": "The ballistic conductance counts the channels that are open along the current, with the atoms at rest. It's the most that this perfect periodic structure could pass, with ideal contacts, and isn't a resistivity: a real line conducts far less once it's longer than a mean free path, and roughness can scatter its surface's states most.", "method": "Plane-wave PAW DFT in VASP, in r²SCAN, PBEsol, RPBE and PBEsol+SOC, at 450 eV, with the datasets As and Ta_pv, about 11 Å of vacuum and no dipole correction. The structure is r²SCAN's, and in PBEsol and RPBE it's scaled evenly to that method's own bulk volume, without being relaxed again. PBEsol+SOC adds spin–orbit coupling to PBEsol's converged potential, without further self-consistency. The self-consistent run, which gives the work function, has a Gaussian smearing of 0.06 eV, and k-points that span 60 Å or more. In its fixed potential we took the bands and their slopes at 80 k-points in r²SCAN, on a mesh that is 10 times as fine near the Fermi level. Our own script then continued each level linearly across its cell of that mesh, found the chemical potential at 300 K, and averaged the number of open channels over the electrons' energies. The bulk's values are calculated likewise, along the same direction, with our tests' finer mesh and shorter step, which may still leave them a few per cent too high. The nominal diameter and cross-section are those of a cylinder that holds the conductor's atoms at the bulk's mean volume for an atom. The excess energy is at 0 K, over as much of the bulk crystal as its atoms make. 1 fΩ m² is 10⁻¹⁵ Ω m², and one quantum is 77.5 µS.", "structure_found_by": "Of the round cuts of about this diameter through the crystal, we took the one that breaks the fewest bonds for its girth and keeps near the formula, by a count of bonds and not by DFT. It keeps r²SCAN's bulk lattice along its axis, in the shortest repeat. PBEsol relaxed all its atoms, both as cut and from a shaken start with no symmetry. The shaken one ended no lower, to within 5 meV, so r²SCAN then relaxed the other. Longer repeats and other packings weren't searched, so it needn't be the lowest form, and a real wire might reconstruct or break up. r²SCAN's relaxation has 0.1 eV of smearing, and k-points that span 40 Å or more. With those it also tried a start with parallel moments and one with mixed signs. No moment of 0.1 μB stayed that lowers the cell by 3 meV, so the final runs start with no spin. r²SCAN was also searched again with its final run's settings, from parallel and mixed moments, and the lowest settled state is taken if it's over 3 meV lower, in that method alone and with no further relaxation.", "tests": "Our sums gave free electrons' exact conductance within 1% in one, two and three dimensions, but they can miscount at a node or a small gap, usually upwards, unless the mesh there is very fine. Several metals' bulk conductances are within about 1% of those that a second code, our DFT code, gave by another method, and CoSi's and CuAl2's within 3%. A finer mesh moved most tested bulks' by at most about 1%. In six wires, of Cu, Ru, Mo, NiAl, CoSi and NbAs, a cutoff of 600 eV, 5 Å more vacuum or denser k-points in the self-consistent run moved r²SCAN's conductance by at most 1.3%, its excess energy by 0.2% and its work function by 0.09 eV (2%). Two other settings matter more. ", "lab_check": "The conductance hasn't been checked against measurements. The work functions missed our check, on 24 clean faces of ten elements, in films of 1.5 nm or more, against Derry, Kern and Worth's recommended values (as arXiv:1902.07811 quotes them). On average r²SCAN's were 0.28 eV (5.9%) off, PBEsol's 0.20 eV (4.2%) and RPBE's 0.41 eV (8.7%), mostly too low, where our mark was 5%. Their changes between faces were 38 to 43% off, against a mark of 35%, though about 89% had the right sign.", "doubts": ["Some of these results are doubtful; see the notes after them."], "results": {"r²SCAN": {"ballistic_conductance_along": {"[110]": {"in_quanta_of_2e2_over_h": 3.0, "per_area_of_the_cross_section_per_fOhm_m2": 0.814, "the_bulk's_per_fOhm_m2": 0.0411, "over_the_bulk's": 19.8, "quanta_with_the_chemical_potential_shifted_by_eV": {"-0.2": 2.97, "-0.1": 3.0, "+0.1": 3.0, "+0.2": 2.98}, "conductivity_over_the_bulk's_if_all_states_had_one_lifetime": 35.9}}, "density_of_states_at_the_chemical_potential_per_eV_and_atom_of_the_conductor": 0.3, "the_bulk's_density_of_states": 0.0314, "work_function_eV": 4.39, "excess_energy_eV_per_atom": 0.685, "excess_energy_per_nominal_surface_J_m2": 0.95}, "PBEsol": {"lengths_scaled_by": 0.994, "ballistic_conductance_along": {"[110]": {"in_quanta_of_2e2_over_h": 3.0, "per_area_of_the_cross_section_per_fOhm_m2": 0.824, "the_bulk's_per_fOhm_m2": 0.0407, "over_the_bulk's": 20.2, "quanta_with_the_chemical_potential_shifted_by_eV": {"-0.2": 3.04, "-0.1": 3.0, "+0.1": 2.99, "+0.2": 2.81}, "conductivity_over_the_bulk's_if_all_states_had_one_lifetime": 33.8}}, "density_of_states_at_the_chemical_potential_per_eV_and_atom_of_the_conductor": 0.34, "the_bulk's_density_of_states": 0.0321, "work_function_eV": 4.38, "excess_energy_eV_per_atom": 0.824, "excess_energy_per_nominal_surface_J_m2": 1.16}, "RPBE": {"lengths_scaled_by": 1.0099, "ballistic_conductance_along": {"[110]": {"in_quanta_of_2e2_over_h": 3.0, "per_area_of_the_cross_section_per_fOhm_m2": 0.798, "the_bulk's_per_fOhm_m2": 0.0408, "over_the_bulk's": 19.5, "quanta_with_the_chemical_potential_shifted_by_eV": {"-0.2": 3.01, "-0.1": 3.0, "+0.1": 3.0, "+0.2": 2.93}, "conductivity_over_the_bulk's_if_all_states_had_one_lifetime": 34.8}}, "density_of_states_at_the_chemical_potential_per_eV_and_atom_of_the_conductor": 0.339, "the_bulk's_density_of_states": 0.0355, "work_function_eV": 4.22, "excess_energy_eV_per_atom": 0.518, "excess_energy_per_nominal_surface_J_m2": 0.71}, "PBEsol+SOC": {"lengths_scaled_by": 0.994, "ballistic_conductance_along": {"[110]": {"in_quanta_of_2e2_over_h": 3.0, "per_area_of_the_cross_section_per_fOhm_m2": 0.824, "the_bulk's_per_fOhm_m2": 0.0314, "over_the_bulk's": 26.2, "quanta_with_the_chemical_potential_shifted_by_eV": {"-0.2": 3.01, "-0.1": 3.0, "+0.1": 2.99, "+0.2": 2.81}, "conductivity_over_the_bulk's_if_all_states_had_one_lifetime": 59.3}}, "density_of_states_at_the_chemical_potential_per_eV_and_atom_of_the_conductor": 0.363, "the_bulk's_density_of_states": 0.038}}, "agreement_on_the_conductance_per_area": {"[110]": {"range_across_methods_as_percent_of_their_mean": 3, "it_is": "above the bulk's in every method"}}, "inside_the_wire": {"about": "In r²SCAN. The shares of the conductance along [110] weigh each state by its projections on the atoms' spheres, which favour d orbitals.", "a_bond_joins_atoms_of_the_ideal_cut_within_A": 3.13, "percent_of_the_bulk's_bonds_lost": 38, "mean_change_in_a_bond's_length_percent": 4.1, "widest_distance_across_between_nuclei_A": 4.5, "percent_of_atoms_that_lost_a_bond": 100, "percent_of_the_conductance_on_those": 100}, "structure_in_r²SCAN": {"repeat_A": [[4.8713, 0.0, 0.0]], "currents'_directions": {"[110]": [1.0, 0.0, 0.0]}, "atoms_A": [["As", 2.884, 2.829, 5.161], ["Ta", 0.768, 4.806, 8.181], ["Ta", 3.207, 2.955, 7.792], ["Ta", 0.45, 3.344, 5.935], ["As", 3.205, 5.321, 8.955], ["As", 0.445, 5.978, 5.822], ["As", 0.773, 2.172, 8.294], ["Ta", 2.882, 5.195, 6.324]]}, "notes_on_the_results": {"doubts": ["An atom moved by 1.5 Å from the ideal cut, so this has partly rebuilt itself, and may no longer have the named faces or the crystal's packing."]}, "run_times": ["r²SCAN relaxation of a bulk crystal, in VASP, 2 runs (4 atoms): 40 to 210 s each on 16 vCPUs (AMD EPYC, Intel Xeon).", "r²SCAN bands of a bulk crystal, in VASP (4 atoms): 4,502 s on 32 vCPUs (Intel Xeon).", "PBEsol relaxation of a bulk crystal, in VASP, 2 runs (4 atoms): 20 to 116 s each on 16 vCPUs (AMD EPYC).", "PBEsol bands of a bulk crystal, in VASP (4 atoms): 2,964 s on 32 vCPUs (AMD EPYC).", "RPBE relaxation of a bulk crystal, in VASP, 2 runs (4 atoms): 23 to 119 s each on 16 vCPUs (AMD EPYC).", "RPBE bands of a bulk crystal, in VASP (4 atoms): 3,345 s on 32 vCPUs (AMD EPYC).", "PBEsol bands with spin–orbit coupling of a bulk crystal, in VASP (4 atoms): 20,873 s on 32 vCPUs (Intel Xeon).", "PBEsol relaxation of a wire, in VASP, 2 runs (8 atoms): 397 to 654 s each on 16 vCPUs (AMD EPYC, Intel Xeon).", "r²SCAN relaxation of a wire, in VASP (8 atoms): 138 s on 16 vCPUs (AMD EPYC).", "r²SCAN single point of a wire, in VASP, 4 runs (8 atoms): 191 to 347 s each on 16 vCPUs (AMD EPYC, Intel Xeon).", "r²SCAN bands of a wire, in VASP (8 atoms): 687 s on 16 vCPUs (AMD EPYC).", "r²SCAN single point of a bulk crystal, in VASP (4 atoms): 190 s on 16 vCPUs (AMD EPYC).", "PBEsol bands of a wire, in VASP (8 atoms): 303 s on 16 vCPUs (AMD EPYC).", "PBEsol single point of a bulk crystal, in VASP (4 atoms): 73 s on 16 vCPUs (Intel Xeon).", "RPBE bands of a wire, in VASP (8 atoms): 421 s on 16 vCPUs (AMD EPYC).", "RPBE single point of a bulk crystal, in VASP (4 atoms): 85 s on 16 vCPUs (AMD EPYC).", "PBEsol bands with spin–orbit coupling of a wire, in VASP (8 atoms): 888 s on 16 vCPUs (AMD EPYC)."]}